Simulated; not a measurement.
{"formula": "Sb7O6F9", "space_group": "Aem2", "property": "relaxed structure and formation energy", "method": {"name": "r²SCAN+rVV10", "program": "our DFT code", "known_error": "On crystals of molecules or chains in our tests, it missed measured formation enthalpies by 0.07 eV per atom and volumes by 3% on average; but in 131 F-rich crystals, r²SCAN+rVV10, mostly without a U, made every volume smaller than the measured one, by 6% on average. Its competing phases and elements may have used any of our builds. Put on one zero, their energies agreed within 0.13 meV per atom in nine of ten, but about one magnetic run in fifty ended in another state."}, "notes": ["The values with spin–orbit coupling rest on a further run, with no atom moved. All the others leave it out. In our tests on six compounds, our DFT code and VASP differed by 0.01 eV per atom on average in the coupling's effect on the formation energy.", "The hull is built from a list of measured and predicted phases of these elements, in the same method. Most of those were relaxed by a learned potential and then loosely by DFT, which in a few left the potential's cell as it was.", "A label such as Sb1 counts that element's sites, in the structure's order.", "The formation energy is relative to rhombohedral Sb, O₂ molecules and F₂ molecules.", "Our list of phases has no other structure of this formula, so none was compared.", "The relaxed crystal is itself among the listed phases, one from the Materials Project.", "The gap in r²SCAN+rVV10 is typically 20 to 30% too narrow, by our tests."], "caution": "Some of these results are doubtful; see the notes after them.", "structure": {"cell": {"a": 5.486, "b": 44.205, "c": 5.907}, "sites": [["Sb", "4c", 0.2289, 0.25, 0], ["Sb", "8d", 0.1983, 0.1049, 0.1211], ["Sb", "8d", 0.2042, 0.1745, 0.3849], ["Sb", "8d", 0.2499, 0.0271, 0.474], ["O", "4a", 0, 0, 0.3412], ["O", "4b", 0.5, 0, 0.3417], ["O", "8d", 0.0439, 0.1466, 0.1654], ["O", "8d", 0.0651, 0.0914, 0.4163], ["F", "4c", 0.4349, 0.25, 0.3986], ["F", "8d", 0.1395, 0.2203, 0.7603], ["F", "8d", 0.2563, 0.0446, 0.1569], ["F", "8d", 0.3639, 0.1963, 0.117], ["F", "8d", 0.4734, 0.1457, 0.383]], "relaxed_in": "r²SCAN+rVV10", "before_relaxation": {"source": "a calculated one from the Materials Project", "space_group": "Aem2", "cell": {"a": 5.825, "b": 44.334, "c": 6.087}, "sites": [["Sb", "4c", 0.2288, 0.25, 0], ["Sb", "8d", 0.1831, 0.1044, 0.0925], ["Sb", "8d", 0.1956, 0.1731, 0.3739], ["Sb", "8d", 0.2495, 0.0258, 0.4038], ["O", "4a", 0, 0, 0.2683], ["O", "4b", 0.5, 0, 0.2746], ["O", "8d", 0.0338, 0.1468, 0.1484], ["O", "8d", 0.0519, 0.0892, 0.3758], ["F", "4c", 0.4706, 0.25, 0.3562], ["F", "8d", 0.1093, 0.2201, 0.775], ["F", "8d", 0.2685, 0.0455, 0.1023], ["F", "8d", 0.3641, 0.1945, 0.1161], ["F", "8d", 0.4267, 0.1406, 0.3918]]}}, "values": {"formation_energy_eV_per_atom": -1.993, "energy_above_hull_meV_per_atom": 57, "cohesive_energy_eV_per_atom": 4.02, "band_gap_eV": 3.46, "gap_is_direct": true, "least_direct_gap_eV": 3.46, "density_g_per_cm3": 5.19, "volume_Å3_per_atom": 16.28, "magnetic_order": "none", "formation_energy_with_spin_orbit_eV_per_atom": -1.981, "band_gap_with_spin_orbit_eV": 3.4, "least_direct_gap_with_spin_orbit_eV": 3.4, "dimensions_of_bonding": 1, "is_polar": true, "nearest_neighbours_Å": {"Sb–F": 1.94, "Sb–O": 1.98}, "neighbours": {"Sb1": "8 F (3 at 1.94 to 1.99 and 5 at 2.58 to 2.86 Å) [SbF₃ trigonal pyramid]", "Sb2": "3 O (2 at 1.98 and 1 at 2.05 Å) and 2 F at 2.69 and 2.82 Å [SbO₃ trigonal pyramid; 1 more F at 2.91 Å]", "Sb3": "2 F at 1.95 and 2.05 Å and 2 O at 1.99 and 2.47 Å [SbF₂O₂, all to one side, with angles of 83 to 171°]", "Sb4": "4 O (2 at 1.98 and 2 at 2.83 Å) and 1 F at 2.03 Å [SbO₂F trigonal pyramid; 1 more O at 3.04 Å]", "O1 and O2": "4 Sb (2 at 1.98 and 2 at 2.83 Å, the nearest two 133 to 134° apart)", "O3": "3 Sb (1 at 1.99, 1 at 2.05 and 1 at 2.47 Å, the nearest two 117° apart)", "O4": "2 Sb at 1.98 Å (136° apart)", "F1, F3 and F4": "2 Sb (1 at 1.94 to 2.05 and 1 at 2.58 to 2.69 Å) (117 to 134° apart)", "F2": "3 Sb (1 at 1.99 and 2 at 2.86 Å)", "F5": "2 Sb at 1.95 and 2.82 Å (91° apart)"}, "shortest_distances_of_other_pairs_Å": {"Sb–Sb": 3.45}, "lowest_mixture_of_other_formulas": [{"formula": "SbOF", "space_group": "Pnma", "share_of_atoms": 0.545, "formation_energy_eV_per_atom": -1.944, "structure_is_from": "the Materials Project"}, {"formula": "Sb3O2F5", "space_group": "P2/c", "share_of_atoms": 0.455, "formation_energy_eV_per_atom": -2.178, "structure_is_from": "the Materials Project"}], "energy_above_that_mixture_meV_per_atom": 57}, "notes_on_the_results": {"notes": ["DFT reaches this structure both by itself and after a learned potential has taken the relaxation's first steps. No distortion of lower symmetry was looked for, except any that an order of spins or orbitals brings, so the crystal may be unstable against one.", "The crystal's relaxation moved far from the starting structure.", "Through its 0 to 4 O and 1 to 8 F, each Sb shares edges with 1 to 4 Sb, and corners with 4 to 5 Sb.", "The strongest bonds, judged by their lengths, form chains and separate SbF₃ groups, and the shortest contact between those is Sb–F at 2.58 Å.", "No moments survive from a start with parallel spins.", "The band gap is direct, at the zone-boundary point k = (0, 1, 0). The conduction bands are as low at Γ, to within 0.01 eV. Here k is in the reciprocal axes of the conventional cell."]}, "run_times": {"relaxation_and_ground_state": ["The learned potential PET-MAD, first guess at the structure, which DFT may not use (44 atoms): 26 s on 4 vCPUs (AMD EPYC).", "Our DFT code, r²SCAN+rVV10 single point, 3 runs (44 atoms): from 37 s (24 k-points) to 92 s (20 k-points, spin-polarised) on 4 vCPUs (Intel Xeon), summing to 3.6 min.", "Our DFT code, r²SCAN+rVV10 relaxation, 3 runs (44 atoms): from 31 s (24 k-points, 2 steps) to 3.1 min (20 k-points, 12 steps) on 4 vCPUs (Intel Xeon), summing to 5.5 min.", "Our DFT code, r²SCAN+rVV10 relaxation (44 atoms, 56 k-points, 2 steps): 5 s on one H100 GPU.", "Our DFT code, r²SCAN+rVV10 single point with band energies (44 atoms, 25 k-points, bands at 44 k-points): 26 s on 16 vCPUs (AMD EPYC).", "Our DFT code, r²SCAN+rVV10 single point with band energies (44 atoms, 25 k-points, bands at 9 k-points): 46 s on 4 vCPUs (Intel Xeon).", "Our DFT code, r²SCAN+rVV10+SOC single point with band energies (44 atoms, 24 k-points, bands at 12 k-points): 51 s on 16 vCPUs (AMD EPYC 9R45).", "Together these used 62 vCPU-minutes and 5 s of an H100."]}}